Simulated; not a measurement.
{"material": "Ga(010) on W-ended WC(0001) (tungsten carbide structure)", "family": "metal films on conducting carbides and nitrides", "design": {"metal": "Ga(010)", "substrate": "WC(0001):W"}, "interface": "Ga(010) on W-ended WC(0001) (tungsten carbide structure)", "metal_structure": "α-gallium", "model": "A clean film on a clean face, at 0 K. It is strained to a common cell with at least six of its atoms to a layer, and never to a smaller one or a multiple of that, even where the two lattices match, so it usually meets the face at many different sites. The work of adhesion is the work to part them, or twice the metal's surface energy if that is less. The contact angle follows from it by the Young–Dupré equation.", "method": "r²SCAN+rVV10 with PAW at 450 eV, in the DFT code. The learned potential PET-MAD searched for the face's reconstruction and the film's placing, and DFT relaxed the lowest that it found, with the ceramic's lower half held and the film's outer layers rigid. There is no dipole correction. Each material's crystal and surface energy, and an insulator's band edges, were calculated once beforehand, and aren't among this design's timed runs.", "check_against_measurements": {"summary": "The work of adhesion was compared with published wetting, mostly read at second hand (Samsonov 1980, Xiao 1996, Nicholas 1998, Frage 2002, and others). Nearly all is of liquid drops, whose works were divided by 0.78, the median ratio of the liquids' measured tensions to the calculated surface energies. Only six pairs on these crystals were scored, too few for a verdict. Changes between Ag, Cu, Co and Ni on TiN were 0.89 J/m² off, against 1.68 for predicting none. The one change of substrate was 2.7 J/m² off, against a single doubtful angle for Co on ZrN, so the least change is supported only for a change of metal. On TiN and TiC, Ag, Cu, Co and Sn came out 0.5 to 1.2 J/m² too high. Pairs that reacted in the laboratory or were disputed were left out, though some are allowed here, such as Co on TiC. The angle was not scored, and the height is unchecked. Those six are all on the rock salt structure. Two that were found later, Cu on Mo₂C and Ag on Ti₂SnC, were missed by 0.1 and 0.2 J/m². The second was calculated to wet fully, so its value is just twice silver's surface energy. The other structures are unchecked, as are films of Sb, Bi and compounds.", "properties": {"work of adhesion": {"bar": "missed, with an error in a change of 1.30 J/m² where at most 0.45 was allowed, on 4 independent changes where 8 were needed", "least_change_taken_as_resolved": "1.5 J/m²"}}}, "known_limit": "The work to part is the strained film's, while the metal's surface energy is the unstrained one. The contact angle, the cap on the work of adhesion and any interface energy therefore mix the two, and may be biased where the strain changes the film's area by over 5%, as it does in this cell. The size of that bias wasn't calculated.", "caution": "Some of these results are doubtful; see the notes after them.", "work_of_adhesion_J_per_m2": 2.64, "work_to_part_J_per_m2": 3.21, "work_to_part_before_sides_relax_J_per_m2": 3.59, "work_to_part_by_PET_MAD_J_per_m2": 3.2, "given_back_as_sides_relax_J_per_m2": {"film": 0.33, "ceramic": 0.05}, "contact_angle_degrees": 0, "metal_surface_energy_J_per_m2": 1.32, "ceramic_surface_energy_mean_of_both_faces_J_per_m2": 5.39, "first_layer_above_highest_ceramic_atom_angstrom": 2.11, "first_layer_to_nearest_ceramic_atom": {"Ga–W": {"least_angstrom": 2.59, "mean_angstrom": 2.65, "film_atoms": 10, "film_atoms_near_the_least": 10, "near_means_within_angstrom": 0.35}, "Ga–C": {"least_angstrom": 3.49, "mean_angstrom": 3.62, "film_atoms": 10, "film_atoms_near_the_least": 9, "near_means_within_angstrom": 0.35}}, "in_the_top_angstrom_of_a_cell_of_the_bare_face": "1 W", "area_angstrom2": 109.8, "film_principal_strains": [0.0644, 0.0295], "angle_as_laid_between_film_shortest_in_plane_bond_and_face_shortest_repeat_degrees": 7.1, "k_mesh": [3, 3, 1], "crystals": ["Ga is indexed in Cmce, with a = 4.461 Å, b = 7.564 Å, c = 4.491 Å, as DFT relaxed it."], "structure_relaxed_by_PET_MAD": {"cell_angstrom": [[-7.267, 7.552, 0.0], [-7.267, -7.552, 0.0], [0.0, 0.0, 29.133]], "elements": ["W", "W", "W", "W", "W", "W", "W", "W", "W", "W", "W", "W", "W", "W", "W", "C", "C", "C", "C", "C", "C", "C", "C", "C", "C", "C", "C", "C", "C", "C", "W", "W", "W", "W", "W", "W", "W", "W", "W", "W", "W", "W", "W", "W", "W", "C", "C", "C", "C", "C", "C", "C", "C", "C", "C", "C", "C", "C", "C", "C", "W", "W", "W", "W", "W", "W", "W", "W", "W", "W", "W", "W", "W", "W", "W", "C", "C", "C", "C", "C", "C", "C", "C", "C", "C", "C", "C", "C", "C", "C", "Ga", "Ga", "Ga", "Ga", "Ga", "Ga", "Ga", "Ga", "Ga", "Ga", "Ga", "Ga", "Ga", "Ga", "Ga", "Ga", "Ga", "Ga", "Ga", "Ga", "Ga", "Ga", "Ga", "Ga", "Ga", "Ga", "Ga", "Ga", "Ga", "Ga", "Ga", "Ga", "Ga", "Ga", "Ga", "Ga", "Ga", "Ga", "Ga", "Ga", "Ga", "Ga", "Ga", "Ga", "Ga", "Ga", "Ga", "Ga", "Ga", "Ga", "Ga", "Ga", "Ga", "Ga", "Ga", "Ga", "Ga", "Ga", "Ga", "Ga"], "positions_angstrom": [[-11.642, -0.023, 12.302], [-10.149, 2.518, 12.306], [-8.73, 5.023, 12.259], [-10.18, -2.517, 12.324], [-8.728, -0.007, 12.29], [-7.26, 2.553, 12.294], [-5.797, 5.034, 12.257], [-8.714, -5.051, 12.343], [-7.272, -2.526, 12.29], [-5.809, 0.019, 12.332], [-4.361, 2.521, 12.262], [-5.811, -5.036, 12.274], [-4.351, -2.523, 12.345], [-2.898, 0.01, 12.249], [-7.261, -7.581, 12.296], [-11.618, -1.669, 10.899], [-10.18, 0.833, 10.929], [-8.718, 3.344, 10.891], [-10.165, -4.187, 10.927], [-8.723, -1.685, 10.918], [-7.265, 0.848, 10.928], [-5.811, 3.359, 10.882], [-1.445, 0.842, 10.904], [-7.277, -4.199, 10.917], [-5.806, -1.672, 10.931], [-4.364, 0.838, 10.888], [-13.092, 0.836, 10.916], [-4.346, -4.189, 10.926], [-2.921, -1.687, 10.894], [-7.273, 5.865, 10.885], [-11.626, 0.003, 9.473], [-10.175, 2.513, 9.474], [-8.723, 5.032, 9.458], [-10.169, -2.517, 9.474], [-8.72, 0.001, 9.476], [-7.265, 2.513, 9.467], [-5.814, 5.036, 9.458], [-8.719, -5.032, 9.478], [-7.266, -2.517, 9.476], [-5.814, -0.0, 9.476], [-4.358, 2.519, 9.462], [-5.814, -5.034, 9.473], [-4.362, -2.517, 9.477], [-2.908, -0.001, 9.46], [-0.001, 0.001, 9.468], [-11.627, -1.678, 8.089], [-10.173, 0.839, 8.089], [-8.72, 3.356, 8.089], [-10.173, -4.196, 8.089], [-8.72, -1.678, 8.089], [-7.267, 0.839, 8.089], [-5.813, 3.356, 8.089], [-1.453, 0.839, 8.089], [-7.267, -4.196, 8.089], [-5.813, -1.678, 8.089], [-4.36, 0.839, 8.089], [-13.08, 0.839, 8.089], [-4.36, -4.196, 8.089], [-2.907, -1.678, 8.089], [-7.267, 5.874, 8.089], [-11.63, 0.001, 6.59], [-10.177, 2.518, 6.59], [-8.723, 5.036, 6.59], [-10.177, -2.516, 6.59], [-8.723, 0.001, 6.59], [-7.27, 2.518, 6.59], [-5.817, 5.036, 6.59], [-8.723, -5.033, 6.59], [-7.27, -2.516, 6.59], [-5.817, 0.001, 6.59], [-4.363, 2.518, 6.59], [-5.817, -5.033, 6.59], [-4.363, -2.516, 6.59], [-2.91, 0.001, 6.59], [-0.003, 0.001, 6.59], [-11.633, -1.677, 5.5], [-10.18, 0.84, 5.5], [-8.727, 3.357, 5.5], [-10.18, -4.195, 5.5], [-8.727, -1.677, 5.5], [-7.273, 0.84, 5.5], [-5.82, 3.357, 5.5], [-1.46, 0.84, 5.5], [-7.273, -4.195, 5.5], [-5.82, -1.677, 5.5], [-4.367, 0.84, 5.5], [-13.087, 0.84, 5.5], [-4.367, -4.195, 5.5], [-2.913, -1.677, 5.5], [-7.273, 5.874, 5.5], [-17.424, 7.986, 14.531], [-14.013, 1.468, 14.502], [-17.002, -1.315, 14.469], [-19.329, 3.899, 14.502], [-20.614, -1.514, 14.571], [-11.667, 2.877, 14.51], [-15.854, 4.314, 14.557], [-18.041, 1.253, 14.447], [-21.746, 5.286, 14.457], [-22.007, 1.001, 14.518], [-17.895, 5.309, 16.004], [-14.862, -0.344, 16.152], [-16.872, -4.834, 16.066], [-19.91, 1.245, 16.123], [-13.674, 3.82, 16.045], [-12.186, -0.127, 16.084], [-16.121, 2.072, 16.008], [-18.556, -2.497, 16.02], [-21.618, 3.261, 16.057], [-15.62, 6.583, 16.05], [-12.274, 1.007, 18.426], [-16.634, 2.518, 18.426], [-18.087, -2.014, 18.426], [-20.994, 4.028, 18.426], [-15.181, 7.049, 18.426], [-16.881, 9.299, 18.426], [-13.974, 3.257, 18.426], [-15.428, -1.274, 18.426], [-18.334, 4.768, 18.426], [-19.788, 0.237, 18.426], [-13.001, -1.258, 19.851], [-17.361, 0.252, 19.851], [-11.547, 3.273, 19.851], [-21.721, 1.762, 19.851], [-15.907, 4.783, 19.851], [-17.608, 7.033, 19.851], [-14.701, 0.992, 19.851], [-16.154, -3.539, 19.851], [-19.061, 2.502, 19.851], [-13.248, 5.523, 19.851], [-17.361, 7.804, 22.208], [-14.454, 1.762, 22.208], [-15.907, -2.769, 22.208], [-18.814, 3.273, 22.208], [-20.267, -1.258, 22.208], [-11.794, 2.502, 22.208], [-16.154, 4.013, 22.208], [-17.608, -0.518, 22.208], [-20.514, 5.523, 22.208], [-21.968, 0.992, 22.208], [-18.087, 5.538, 23.633], [-15.181, -0.503, 23.633], [-16.634, -5.034, 23.633], [-19.541, 1.007, 23.633], [-13.727, 4.028, 23.633], [-12.521, 0.237, 23.633], [-16.881, 1.747, 23.633], [-18.334, -2.784, 23.633], [-21.241, 3.257, 23.633], [-15.428, 6.278, 23.633]]}, "structure_relaxed_by_DFT": {"cell_angstrom": [[-7.267, 7.552, 0.0], [-7.267, -7.552, 0.0], [0.0, 0.0, 29.133]], "elements": ["W", "W", "W", "W", "W", "W", "W", "W", "W", "W", "W", "W", "W", "W", "W", "C", "C", "C", "C", "C", "C", "C", "C", "C", "C", "C", "C", "C", "C", "C", "W", "W", "W", "W", "W", "W", "W", "W", "W", "W", "W", "W", "W", "W", "W", "C", "C", "C", "C", "C", "C", "C", "C", "C", "C", "C", "C", "C", "C", "C", "W", "W", "W", "W", "W", "W", "W", "W", "W", "W", "W", "W", "W", "W", "W", "C", "C", "C", "C", "C", "C", "C", "C", "C", "C", "C", "C", "C", "C", "C", "Ga", "Ga", "Ga", "Ga", "Ga", "Ga", "Ga", "Ga", "Ga", "Ga", "Ga", "Ga", "Ga", "Ga", "Ga", "Ga", "Ga", "Ga", "Ga", "Ga", "Ga", "Ga", "Ga", "Ga", "Ga", "Ga", "Ga", "Ga", "Ga", "Ga", "Ga", "Ga", "Ga", "Ga", "Ga", "Ga", "Ga", "Ga", "Ga", "Ga", "Ga", "Ga", "Ga", "Ga", "Ga", "Ga", "Ga", "Ga", "Ga", "Ga", "Ga", "Ga", "Ga", "Ga", "Ga", "Ga", "Ga", "Ga", "Ga", "Ga"], "positions_angstrom": [[-11.65, -0.026, 12.311], [-10.131, 2.535, 12.268], [-8.738, 5.002, 12.252], [-10.195, -2.5, 12.307], [-8.717, -0.031, 12.301], [-7.287, 2.556, 12.285], [-5.785, 5.028, 12.244], [-8.7, -5.05, 12.333], [-7.289, -2.539, 12.266], [-5.798, 0.016, 12.29], [-4.385, 2.499, 12.261], [-5.823, -5.01, 12.251], [-4.353, -2.508, 12.329], [-2.909, 0.026, 12.218], [-7.273, -7.569, 12.288], [-11.624, -1.666, 10.913], [-10.178, 0.826, 10.951], [-8.713, 3.343, 10.886], [-10.17, -4.2, 10.961], [-8.734, -1.691, 10.922], [-7.277, 0.844, 10.943], [-5.821, 3.355, 10.899], [-1.444, 0.845, 10.913], [-7.284, -4.201, 10.913], [-5.812, -1.675, 10.933], [-4.365, 0.84, 10.884], [-13.084, 0.836, 10.93], [-4.349, -4.188, 10.924], [-2.913, -1.681, 10.906], [-7.278, 5.868, 10.908], [-11.625, 0.001, 9.471], [-10.174, 2.514, 9.463], [-8.723, 5.033, 9.454], [-10.172, -2.518, 9.471], [-8.724, -0.002, 9.474], [-7.267, 2.511, 9.461], [-5.817, 5.037, 9.456], [-8.722, -5.033, 9.473], [-7.267, -2.517, 9.464], [-5.818, -0.001, 9.465], [-4.361, 2.519, 9.46], [-5.814, -5.035, 9.46], [-4.362, -2.518, 9.472], [-2.908, -0.0, 9.448], [0.001, 0.002, 9.466], [-11.627, -1.678, 8.089], [-10.173, 0.839, 8.089], [-8.72, 3.356, 8.089], [-10.173, -4.196, 8.089], [-8.72, -1.678, 8.089], [-7.267, 0.839, 8.089], [-5.813, 3.356, 8.089], [-1.453, 0.839, 8.089], [-7.267, -4.196, 8.089], [-5.813, -1.678, 8.089], [-4.36, 0.839, 8.089], [-13.08, 0.839, 8.089], [-4.36, -4.196, 8.089], [-2.907, -1.678, 8.089], [-7.267, 5.874, 8.089], [-11.63, 0.001, 6.59], [-10.177, 2.518, 6.59], [-8.723, 5.036, 6.59], [-10.177, -2.516, 6.59], [-8.723, 0.001, 6.59], [-7.27, 2.518, 6.59], [-5.817, 5.036, 6.59], [-8.723, -5.033, 6.59], [-7.27, -2.516, 6.59], [-5.817, 0.001, 6.59], [-4.363, 2.518, 6.59], [-5.817, -5.033, 6.59], [-4.363, -2.516, 6.59], [-2.91, 0.001, 6.59], [-0.003, 0.001, 6.59], [-11.633, -1.677, 5.5], [-10.18, 0.84, 5.5], [-8.727, 3.357, 5.5], [-10.18, -4.195, 5.5], [-8.727, -1.677, 5.5], [-7.273, 0.84, 5.5], [-5.82, 3.357, 5.5], [-1.46, 0.84, 5.5], [-7.273, -4.195, 5.5], [-5.82, -1.677, 5.5], [-4.367, 0.84, 5.5], [-13.087, 0.84, 5.5], [-4.367, -4.195, 5.5], [-2.913, -1.677, 5.5], [-7.273, 5.874, 5.5], [-17.373, 8.375, 14.445], [-13.68, 1.311, 14.462], [-17.037, -1.288, 14.413], [-19.261, 3.993, 14.462], [-20.558, -1.492, 14.471], [-11.612, 3.085, 14.405], [-15.931, 4.378, 14.49], [-17.701, 1.375, 14.426], [-21.745, 5.502, 14.406], [-21.697, 0.96, 14.456], [-17.849, 5.405, 15.943], [-14.75, -0.241, 16.148], [-16.891, -4.624, 16.068], [-19.615, 1.686, 16.125], [-13.708, 3.86, 15.92], [-12.008, -0.047, 15.987], [-15.828, 2.171, 15.965], [-18.591, -2.449, 15.966], [-21.637, 3.336, 15.851], [-15.697, 6.784, 15.917], [-12.257, 1.02, 18.335], [-16.617, 2.531, 18.335], [-18.07, -2.0, 18.335], [-20.977, 4.041, 18.335], [-15.163, 7.062, 18.335], [-16.864, 9.312, 18.335], [-13.957, 3.271, 18.335], [-15.41, -1.26, 18.335], [-18.317, 4.781, 18.335], [-19.771, 0.25, 18.335], [-12.983, -1.245, 19.76], [-17.343, 0.265, 19.76], [-11.53, 3.286, 19.76], [-21.703, 1.776, 19.76], [-15.89, 4.796, 19.76], [-17.59, 7.046, 19.76], [-14.684, 1.005, 19.76], [-16.137, -3.526, 19.76], [-19.044, 2.516, 19.76], [-13.23, 5.536, 19.76], [-17.343, 7.817, 22.117], [-14.437, 1.776, 22.117], [-15.89, -2.756, 22.117], [-18.797, 3.286, 22.117], [-20.25, -1.245, 22.117], [-11.777, 2.515, 22.117], [-16.137, 4.026, 22.117], [-17.59, -0.505, 22.117], [-20.497, 5.536, 22.117], [-21.95, 1.005, 22.117], [-18.07, 5.552, 23.542], [-15.163, -0.49, 23.542], [-16.617, -5.021, 23.542], [-19.523, 1.02, 23.542], [-13.71, 4.041, 23.542], [-12.504, 0.25, 23.542], [-16.864, 1.76, 23.542], [-18.317, -2.771, 23.542], [-21.224, 3.271, 23.542], [-15.41, 6.291, 23.542]]}, "work_of_adhesion_is_capped": "The calculated work to part is larger than the metal's own work of cohesion, so the work of adhesion is the latter. The work to part is the interface's, and a margin of under about 0.1 J/m² doesn't settle which would break first.", "notes_on_the_results": {"warnings": ["The first layer's atoms have moved sideways against one another by 0.9 Å in rms, so that layer has turned or rearranged under the rest of the film, and the results are for that structure. In PET-MAD this placing takes 3.20 J/m² to part, against a median of 3.27 for all 16.", "Ga(010) is a costly face of α-Ga (1.32 J/m², against 0.75 for (100) by the same method), so it overstates how strongly gallium can hold."]}, "run_times": ["search of a film's placings with PET-MAD (150 atoms): 202 s on 16 vCPUs (AMD EPYC).", "r²SCAN+rVV10 relaxation of a slab, 6 runs (60 to 150 atoms): 136 to 3,172 s each on 16 vCPUs (Intel Xeon)."]}